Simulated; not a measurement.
{"formula": "FePd2Pt", "space_group": "P4/mmm", "property": "Bader charges", "method": {"name": "r²SCAN, with Bader's analysis of the density", "program": "our DFT code", "known_error": "In our tests on over 100 crystals, our DFT code's and VASP's mean charges of an element differed by 0.01 e in the median, and by about 0.3 e at most, in perchlorates, where our DFT code's match a calculation with all the electrons."}, "notes": ["A Bader charge is not an oxidation state: in a salt it's usually smaller, and in an alloy it also counts how the atoms share the space.", "Our own script averages the atoms' charges, and gives any maximum of the density on a bond between two like atoms of a non-metal or metalloid to those atoms.", "Electrons between the atoms, as in an electride, count as an atom's unless the density has a maximum there.", "The values leave out spin–orbit coupling.", "The remaining notes are on the crystal's structure and ground state.", "r²SCAN puts the magnetic metals Cr, Fe and Co too low in energy beside many of their compounds, so one that has been made can seem unstable, most of all where that element is among its competing phases.", "r²SCAN can give a metal moments that are too large, or that the real one lacks, and can choose the wrong order."], "structure": {"cell": {"a": 3.849, "c": 3.91}, "sites": [["Fe", "1a", 0, 0, 0], ["Pd", "2e", 0, 0.5, 0.5], ["Pt", "1c", 0.5, 0.5, 0]], "relaxed_in": "r²SCAN", "starting_structure": "a calculated one from the Alexandria database"}, "values": {"mean_charges_e": {"Fe": 0.92, "Pd": -0.17, "Pt": -0.58}, "mean_basin_volumes_Å3": {"Fe": 10.3, "Pd": 14.9, "Pt": 17.7}}, "ground_state": {"method": "r²SCAN", "program": "our DFT code", "energy_above_hull_meV_per_atom": 3, "magnetic_order": "ferromagnetic"}, "run_times": {"this_property": ["Our DFT code, r²SCAN single point with Bader charges (4 atoms, 3,456 k-points, spin-polarised): 1.8 min on 4 vCPUs (AMD EPYC)."]}}